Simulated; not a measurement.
{"material": "amorphous W₆₈Ta₂₁Si₁₁", "nominal_atomic_percent": {"Si": 11.0, "Ta": 21.0, "W": 68.0}, "how_its_cells_were_made": "The learned potential PET-MAD-S 1.6 cooled 6 melts of about 100 atoms (starting temperature 3600 to 3900 K) at 39 to 130 K/ps, with its pressure corrected to DFT's, to 45% of their starting temperature, and then to 300 K in a few ps. VASP, in r²SCAN at one k-point, without spin, then relaxed each glass's atoms and volume at 0 K. So fast a quench leaves more disorder than a real glass has, and the composition may really crystallise or unmix.", "cell": "Number 2 of 6. One cell's values scatter about the glass's.", "atoms_in_the_cell": {"Si": 11, "Ta": 22, "W": 70}, "structure": {"method": "A learned potential's quench, relaxed in r²SCAN by VASP.", "cubic_cell_side_angstrom": 11.923, "positions_angstrom": {"Si": [[1.8, 9.11, 8.12], [8.15, 2.49, 6.91], [9.58, 4.78, 5.47], [2.05, 4.33, 4.4], [11.42, 1.62, 7.74], [0.63, 7.16, 3.86], [2.57, 0.12, 6.02], [7.48, 10.48, 5.51], [3.83, 3.61, 9.6], [4.55, 0.16, 1.54], [7.75, 8.97, 10.9]], "Ta": [[5.44, 5.64, 9.26], [6.64, 4.16, 1.67], [11.06, 9.45, 2.89], [3.2, 2.02, 4.38], [4.43, 2.5, 0.66], [7.46, 3.87, 4.33], [0.17, 5.2, 5.87], [11.16, 2.98, 10.19], [0.68, 11.53, 4.32], [1.44, 10.24, 1.09], [5.98, 10.69, 11.82], [5.58, 2.83, 5.85], [3.04, 9.45, 5.85], [11.92, 5.06, 2.58], [9.41, 11.91, 7.0], [10.18, 2.09, 5.14], [5.13, 1.12, 9.97], [10.04, 6.95, 4.12], [6.57, 0.37, 7.63], [9.89, 6.85, 7.24], [4.58, 4.53, 3.61], [1.08, 5.18, 11.74]], "W": [[10.74, 10.13, 11.61], [7.47, 1.06, 4.94], [10.28, 3.78, 7.62], [9.71, 3.91, 3.0], [0.43, 8.64, 5.78], [11.13, 0.18, 2.07], [8.62, 10.72, 1.23], [8.82, 3.47, 0.15], [4.82, 6.94, 2.03], [5.07, 11.75, 5.48], [4.04, 7.74, 8.15], [10.68, 0.01, 9.42], [2.93, 6.67, 5.23], [0.43, 8.02, 10.72], [8.34, 2.07, 9.54], [5.7, 1.8, 3.11], [6.81, 8.42, 1.39], [8.05, 11.47, 10.2], [10.33, 5.55, 11.89], [6.35, 3.66, 10.9], [9.96, 9.45, 5.71], [8.52, 6.07, 1.97], [1.68, 1.17, 9.04], [2.46, 6.06, 2.44], [9.37, 11.4, 3.96], [1.39, 6.76, 7.55], [6.53, 11.11, 2.86], [11.5, 2.81, 0.99], [11.09, 9.17, 8.41], [8.39, 9.66, 8.07], [5.76, 9.98, 9.32], [0.53, 11.17, 7.13], [1.33, 3.86, 8.5], [2.29, 3.54, 1.92], [3.33, 4.52, 6.76], [0.46, 0.58, 11.53], [0.2, 7.55, 1.34], [3.38, 11.21, 3.58], [2.46, 8.69, 3.15], [1.17, 2.36, 6.13], [6.11, 3.2, 8.39], [5.43, 8.94, 4.17], [7.42, 6.28, 11.44], [5.27, 7.84, 11.04], [3.76, 1.85, 7.44], [5.46, 6.22, 6.22], [3.61, 11.06, 8.22], [7.14, 7.5, 8.68], [7.04, 1.31, 0.36], [4.16, 5.13, 0.08], [9.56, 8.09, 0.77], [6.66, 6.53, 3.84], [3.21, 11.77, 11.35], [5.66, 9.41, 6.87], [8.67, 4.91, 9.55], [2.74, 6.11, 9.83], [8.63, 1.61, 2.42], [4.26, 9.57, 1.5], [2.7, 7.59, 0.37], [1.06, 10.6, 9.88], [11.49, 5.8, 9.24], [3.18, 9.23, 10.42], [9.63, 7.59, 9.93], [8.28, 8.92, 3.48], [2.06, 2.66, 11.21], [1.99, 0.99, 1.82], [9.73, 0.91, 11.8], [7.62, 5.09, 7.04], [7.67, 7.87, 5.96], [0.34, 2.46, 3.56]]}}, "density": {"method": "The volume that VASP's r²SCAN gave after the learned potential's quench.", "known_error": "Against 31 measured amorphous metals it was 3% high on average, and its root-mean-square error in a change was 9%.", "g_per_cm3": 16.8}, "resistivity": {"method": "Calculated by the Kubo–Greenwood formula, in r²SCAN without spin, by our plane-wave PAW DFT code, at 500 eV on a shifted 3×3×3 mesh. The formula's delta function is broadened to a half-width of 0.1 eV at 1/e of its height. The conductivity is averaged over the axes. The structure is VASP's relaxed one, with no thermal motion, so the temperature enters only by the Fermi function. Spin–orbit coupling, localisation beyond the cell, and a real sample's impurities, voids and surfaces are left out.", "known_error": "It narrowly missed our bar on 93 measured amorphous metals with under 40% of Mn, Fe and Co. It was about 10% low on average, and the root-mean-square error of the logarithm was 26% (32% among films), against 53% for one constant. By a split made afterwards, the 71 that are based on transition metals give 21% against 28%, with 83% of clearly different pairs in the right order, where our bar is 85%. All ten that measure over 300 µΩ cm came out at 0.4 to 0.7 of that. Only one of the 93 held nitrogen, and none was a boride or phosphide of an early transition metal.", "at_300_k_microohm_cm": 167.0, "at_other_broadenings_microohm_cm": {"0.05 eV": 162.0, "0.2 eV": 163.0, "0.4 eV": 152.0}, "notes_on_the_results": {"cautions": ["Among the checked alloys that were calculated at 100 to 200 µΩ cm, one constant did as well as this method (22%), so a small difference from another such alloy may not be real."]}}, "density_of_states": {"method": "Our sums over the same levels, in r²SCAN without spin, by our plane-wave PAW DFT code, each broadened by exp(−x²/s²) with s = 0.15 eV, and counting both spins.", "known_error": "It wasn't checked against measurements. A measured Sommerfeld coefficient is larger than the bare one, by the electrons' coupling to vibrations and spins.", "at_the_fermi_level_per_ev_and_atom": 0.62}, "run_times": ["r²SCAN ground state and Kubo–Greenwood sums in our DFT code (103 atoms): 382 s on 16 vCPUs (AMD EPYC)."]}